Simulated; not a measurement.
{"formula": "LuCuSn", "space_group": "P6_3mc", "property": "plasma frequency and Fermi velocity", "method": {"name": "r²SCAN", "program": "The DFT code and BoltzTraP2 26.3.1", "known_error": "In our tests on 28 metals, its plasma frequencies missed the measured ones by 13% in the median and were mostly too high, most of all in the magnets Fe and FeSn, at 1.7 and 2.6 times the measured."}, "notes": ["BoltzTraP2 interpolated the bands from 135 irreducible k-points. The sums over the Fermi surface are at 300 K, without spin–orbit coupling. The plasma frequency is Drude's, unscreened. All electrons are taken to have one mean free path λ, which isn't calculated. Correlations that make electrons heavier are left out.", "The remaining notes are on the crystal's structure and ground state.", "A real form can lie above another if it is made at high pressure or temperature. DFT can also misrank two forms, as r²SCAN puts rutile above anatase, and hcp Co above bcc."], "structure": {"cell": {"a": 4.457, "c": 7.114}, "sites": [["Lu", "2a", 0, 0, 0], ["Cu", "2b", "1/3", "2/3", 0.1679], ["Sn", "2b", "1/3", "2/3", 0.7689]], "relaxed_in": "r²SCAN", "starting_structure": "a calculated one from the Materials Project"}, "values": {"plasma_frequency_eV": 2.33, "rms_fermi_velocity_1e5_m_per_s": 5.99, "resistivity_times_mean_free_path_1e-16_ohm_m2": 57.6, "lowest_plasma_frequency_eV": 1.56, "highest_plasma_frequency_eV": 2.64, "resistivity_times_mean_free_path_along_best_axis_1e-16_ohm_m2": 46.4, "resistivity_times_mean_free_path_along_worst_axis_1e-16_ohm_m2": 112}, "ground_state": {"method": "r²SCAN", "program": "dft", "energy_above_hull_meV_per_atom": 14, "magnetic_order": "none"}, "notes_on_the_results": {"notes": ["The plasma frequency is 2.64 eV in the ab plane and 1.56 along c, with a root mean square of 2.33. On their own k-mesh, these sums have 0.12 states per eV and atom at the Fermi level.", "The resistivity times λ is 46.4 × 10⁻¹⁶ Ω m² in the ab plane and 112 along c, with a harmonic mean of 57.6.", "The remaining notes are on the crystal's structure and ground state.", "The crystal lies 14 meV per atom above another structure of this formula, one built by analogy with a form of LuAuSn, in space group F-43m."]}, "run_times": {"this_property": ["r²SCAN single point with band energies, 2 runs (6 atoms, 486 k-points): 23 s (bands at 64 k-points) and 28 s (bands at 135 k-points) on 4 vCPUs (AMD EPYC).", "r²SCAN single point with band energies (6 atoms, 486 k-points, bands at 320 k-points): 19 s on 16 vCPUs (AMD EPYC).", "BoltzTraP2, band interpolation and Boltzmann transport, 2 runs (6 atoms, 4 bands): 5 s (64 irreducible k-points) and 5 s (135 irreducible k-points) on 4 vCPUs (Intel Xeon).", "Together these used 9.1 vCPU-minutes."]}}